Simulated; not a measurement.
{"step": "CHCCHCCHO* → CHCCHCCO* + H*", "face": "Rh(100)", "about": "Part of a network of reactions for the thermal atomic layer deposition of Rh on itself. The slab was cut from the crystal at rev-vdW-DF2's lattice (a = 3.811 Å), and is 7.6 Å thick, with its lowest 60% of atoms held. In rev-vdW-DF2 its surface energy is 14% above that of the lowest face that was tried, (111). In rev-vdW-DF2's tests of this slab with Cl, CO and an adatom, a finer k-mesh than the energies' moved an energy of adsorption by up to 0.01 eV (0.6%), a wider cell (where the site was the same) by 0.007 eV (0.4%), and more held layers by 0.02 eV (1.1%), where the percentages are of those energies' mean size.", "method": "Plane-wave PAW DFT in our DFT code. rev-vdW-DF2 made the structures and vibrations, from starts that learned potentials proposed, and r²SCAN+rVV10, optB88-vdW and RPBE are single points on those structures. optB88-vdW is close kin to rev-vdW-DF2, so their agreement shows little, and RPBE has no dispersion, so it binds large fragments too weakly. A star marks what is adsorbed. Each fragment is alone in its cell on a clean face, where a film that grows is crowded and rough. Energies are electronic, with no zero-point energy unless they say so. The slab is Rh80, with its lowest 48 atoms held, in a cell of 1.16 nm² by 25 Å, with a dipole correction. Its k-mesh is 2×2 shifted for structures and 3×3 for energies, which are extrapolated from a Gaussian smearing of 0.2 eV. Each energy had a search for lower electronic states. rev-vdW-DF2's also tested for a magnet, and the other methods have spin only where it found one. Wavenumbers are with the slab held still, so by the reduced mass the stretch of a bond to one of its atoms is too low, by up to about half where that atom is much the lighter. Reactants and products are each at their lowest found, and apart, from runs that aren't among those timed here. Atoms count as bonded within 1.22 times the sum of their covalent radii plus 0.1 Å, and hollows of different stacking aren't told apart.", "search": "The learned potential PET-MAD began 18 scans and 40 guesses with the bonds half made, and refined the lowest, which it also tried at 24 other places. Another learned potential climbed from 32 copies of the lowest tops. DFT tried 3 of the lowest paths, and a lower one may exist. Moves between sites and conformers are taken to be faster than the step. One calculator jumped between all these structures, which is the likely cause of any warning on its trajectory's energy.", "known_errors": ["Against 15 barriers of small molecules on Ru, Rh, Ir and NiAl, derived from measurements (three are those of functionals that match molecular beams, one of them RPBE), the mean absolute error was 0.41 eV (46% of the mean size) in rev-vdW-DF2, 0.50 (55%) in r²SCAN+rVV10, 0.35 (39%) in optB88-vdW and 0.16 (18%) in RPBE. On average rev-vdW-DF2 put the 7 from the gas 0.56 eV (77%) too low, the 5 splittings on the surface 0.29 eV (31%) too low and the 3 recombinations 0.28 eV (22%) too high. In rev-vdW-DF2, 29 differences between them of over 0.2 eV (0.87 on average) were 58% off, and 86% had the right sign. So rev-vdW-DF2 missed our pass mark (0.2 eV and 25%, with differences under 50% off and 85% right in sign). RPBE met it. Trends between faces are barely tested. No measured case had a halogen, a precursor or a large ligand, or was on Mo or a silicide.", "A random 162 steps were searched again on PET-MAD alone, about three times as hard and from another seed. In rev-vdW-DF2 its top was over 0.1 eV lower (about 14% of a typical barrier) in 24, and that much higher in 11. Only 10 of the lower ones were converged saddles that lead to the products, and those were at most 0.5 eV lower.", "As a test of the program alone, VASP made r²SCAN+rVV10 single points on the same structures for 1099 steps of smaller fragments without spin. Its barriers differed from our DFT code's by a mean 0.004 eV (0.6% of their mean size), and by at most 0.03."], "outcome": "The top is a saddle that was converged on DFT's forces, with a negative curvature along its mode. DFT relaxations from its two sides gave the structures before and after it. Those could stop at 0.05 eV/Å, so either may be a shelf and no true minimum.", "top_above_the_reactants_eV": {"rev-vdW-DF2": 0.88, "r²SCAN+rVV10": 1.02, "optB88-vdW": 0.89, "RPBE": 0.6, "range": "0.42 eV, 50% of their mean size (0.14 eV without RPBE)"}, "reaction_energy_eV": {"rev-vdW-DF2": 0.0, "r²SCAN+rVV10": 0.04, "optB88-vdW": 0.02, "RPBE": -0.23, "range": "0.27 eV, of values near zero (0.04 eV without RPBE)", "signs": "differ, but only by RPBE's"}, "rates": {"about": "By transition-state theory, at kT/h over the highest in free energy of the top and the two sides, with no tunnelling, diffusion or count of equivalent paths. Where two fragments meet, a constant is per site, and is to be multiplied by both coverages. The adsorbate's atoms vibrate harmonically on a rigid slab, with imaginary modes and those under 50 cm⁻¹ raised to that, which understates the entropy of what is loosely bound.", "°C": [200, 300, 400], "forward": {"rev-vdW-DF2_zero_point_change_to_the_top_eV": -0.15, "rev-vdW-DF2_prefactor_over_the_top_at_300_°C_per_s": "4.7e+13", "log10_rate_constant_per_s": {"rev-vdW-DF2": [5.8, 7.2, 8.3], "r²SCAN+rVV10": [4.3, 6.0, 7.2], "optB88-vdW": [5.7, 7.2, 8.2], "RPBE": [8.7, 9.7, 10.3], "range": [4.4, 3.7, 3.1], "range_without_RPBE": [1.5, 1.2, 1.1]}}, "backward": {"rev-vdW-DF2_zero_point_change_to_the_top_eV": -0.02, "rev-vdW-DF2_prefactor_over_the_top_at_300_°C_per_s": "6.4e+12", "log10_rate_constant_per_s": {"rev-vdW-DF2": [3.6, 5.2, 6.4], "r²SCAN+rVV10": [2.5, 4.3, 5.6], "optB88-vdW": [3.7, 5.3, 6.4], "RPBE": [4.0, 5.6, 6.7], "range": [1.5, 1.3, 1.1], "range_without_RPBE": [1.2, 1.0, 0.8]}}}, "in_rev-vdW-DF2": {"apart": {"CHCCHCCHO*": "C to 2 Rh (×3); C to 1 Rh (×2); O to 2 Rh", "CHCCHCCO*": "C to 2 Rh (×3); C to 1 Rh (×2)", "H*": "H to 2 Rh"}, "along_the_path": {"before": {"eV_against_the_top_on_the_structures_mesh": -0.28, "parting_C7–H8_Å": 1.13, "bonded": "C to 2 Rh (×3); C to 1 Rh"}, "top": {"eV_against_the_top_on_the_structures_mesh": 0.0, "parting_C7–H8_Å": 1.32, "bonded": "C to 2 Rh (×3); C to 1 Rh (×2); H to 1 Rh"}, "after": {"eV_against_the_top_on_the_structures_mesh": -0.78, "parting_C7–H8_Å": 2.84, "bonded": "C to 2 Rh (×3); C to 1 Rh (×2); H to 3 Rh"}}, "at_the_top": {"bonds_to_the_slab_Å": {"C1–Rh(s)": [2.08, 2.1], "C3–Rh(s)": [1.99, 2.09], "C4–Rh(s)": [2.27], "C6–Rh(s)": [2.06, 2.13], "C7–Rh(s)": [2.34], "H8–Rh(s)": [1.93]}, "own_bonds_Å": {"C1–H2": 1.1, "C1–C3": 1.43, "C3–C4": 1.43, "C4–H5": 1.1, "C4–C6": 1.47, "C6–C7": 1.45, "C7–H8": 1.32, "C7–O9": 1.2}, "bader_charge_e": -0.66, "bader_charges_e": {"C1": -0.21, "H2": 0.08, "C3": -0.21, "C4": -0.04, "H5": 0.08, "C6": -0.18, "C7": 0.9, "H8": -0.04, "O9": -1.03}, "work_function_eV": {"clean": 5.37, "with_it": 5.41}, "d_band_centre_of_the_bonded_atoms_when_clean_eV": -1.69, "largest_move_of_a_slab_atom_Å": 0.15, "wavenumbers_cm-1": "311i 56 121 207 276 313 326 406 431 441 451 551 601 679 709 822 867 970 1023 1031 1109 1196 1247 1374 1720 2956 2995", "structure_Å": "C1 0.00 0.00 1.50; H2 -0.02 0.51 2.48; C3 0.09 -1.42 1.39; C4 -0.47 -2.58 2.00; H5 -1.13 -2.50 2.88; C6 -0.09 -3.93 1.56; C7 -0.75 -5.03 2.26; H8 -0.93 -6.03 1.42; O9 -1.14 -5.24 3.37; Rh(s) -1.35 0.79 0.11; Rh(s) 1.29 0.82 0.09; Rh(s) -1.47 -1.90 0.08; Rh(s) 1.42 -1.83 -0.02; Rh(s) -1.48 -4.57 0.08; Rh(s) 1.28 -4.50 0.13; Rh(s) -1.38 -7.28 0.02"}}, "run_times": ["a search for a fragment's poses with the learned potential PET-MAD (89 atoms): 691 s on 16 vCPUs (AMD EPYC).", "a search for a step's saddles with the learned potential PET-MAD (89 atoms): 596 s on 16 vCPUs (Intel Xeon).", "rev-vdW-DF2 search for a saddle and its ends in our DFT code, with the learned potential PET-MAD choosing the steps (89 atoms): 954 s on 16 vCPUs (AMD EPYC).", "rev-vdW-DF2 relaxation of a slab in our DFT code (80 atoms): 67 s on 16 vCPUs (Intel Xeon).", "rev-vdW-DF2 single point on a slab in our DFT code, with a search for lower electronic states, 3 runs (80 to 89 atoms): 36 to 980 s each on 16 vCPUs (AMD EPYC, Intel Xeon).", "r²SCAN+rVV10 single point on a slab in our DFT code, with a search for lower electronic states, 2 runs (80 to 89 atoms): 157 to 189 s each on 16 vCPUs (AMD EPYC).", "optB88-vdW single point on a slab in our DFT code, with a search for lower electronic states, 2 runs (80 to 89 atoms): 79 to 129 s each on 16 vCPUs (AMD EPYC, Intel Xeon).", "RPBE single point on a slab in our DFT code, with a search for lower electronic states, 2 runs (80 to 89 atoms): 134 to 153 s each on 16 vCPUs (Intel Xeon).", "searches for saddles and their ends with a learned potential, and not DFT (89 atoms): 27 s on one shared H100.", "rev-vdW-DF2 force constants of an adsorbate by finite differences in our DFT code, 2 runs (89 atoms): 995 to 1,875 s each on 16 vCPUs (Intel Xeon)."]}